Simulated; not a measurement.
{"formula": "CaZn2P2", "space_group": "P-3m1", "property": "relaxed structure and ground state", "method": {"name": "PBE", "program": "dft", "in_general": "The crystal is relaxed with density functional theory in a plane-wave PAW code, using PBE, a GGA functional, with spin. DFT starts from a learned potential's guess (PET-MAD or PET-OMat) where that lies near the starting structure, and from the starting structure too where the guess goes far. A few collinear magnetic orders are tried wherever a moment survives, and the relaxation keeps the starting symmetry unless such an order lowers it. All this is at 0 K, for perfectly ordered crystals, without zero-point energy, spin–orbit coupling, a Hubbard U or long-range dispersion forces."}, "values": {"volume_Å3_per_atom": 19.35, "density_g_per_cm3": 4.0, "formation_energy_eV_per_atom": -0.722, "band_gap_eV": 0.87, "least_direct_gap_eV": 1.0, "magnetic_order": "none"}, "structure": {"cell": {"a": 4.042, "c": 6.838}, "sites": [["Ca", "1a", 0, 0, 0], ["Zn", "2d", "1/3", "2/3", 0.3662], ["P", "2d", "1/3", "2/3", 0.7381]], "relaxed_in": "PBE", "starting_structure": "a measured one from the Crystallography Open Database", "before_relaxation": {"space_group": "P-3m1", "cell": {"a": 4.038, "c": 6.836}, "sites": [["Ca", "1a", 0, 0, 0], ["Zn", "2d", "1/3", "2/3", 0.3682], ["P", "2d", "1/3", "2/3", 0.7394]]}}, "measured": ["Measured at an unlisted temperature: a = 4.038 Å and c = 6.836 Å (Zeitschrift für Naturforschung B 32, 753, 1977; COD 7221217). The relaxed volume is 0.2% larger. In the measured cell, the relaxed fractional coordinates put every atom within 0.02 Å of its measured place."], "notes_on_the_results": {"notes": ["Relaxed CaZn₂P₂: space group P-3m1, 5 atoms in the primitive cell, 19.35 Å³ per atom, 4.00 g/cm³", "Neighbours: Ca has 6 P at 2.94 Å [CaP₆ octahedron, angles 87 to 93°]. Zn has 4 P (3 at 2.44 and 1 at 2.54 Å) and 3 Zn at 2.97 Å [ZnP₄ tetrahedron]. P has 4 Zn (3 at 2.44 and 1 at 2.54 Å) and 3 Ca at 2.94 Å. The shortest Ca–Zn distance is 3.42 Å.", "Formation energy: −0.722 eV per atom, from fcc Ca (space group Fm-3m), hcp Zn (space group P6_3/mmc) and black P (space group Cmce; measured enthalpies usually start from red P or else from white P, which lies higher).", "Magnetism: no moments survive from a start with parallel spins.", "Band gap (PBE): 0.87 eV, indirect, from Γ to M. The least direct gap is 1.00 eV, at Γ."]}, "run_times": {"this_calculation": ["PBE single point, 3 runs (5 atoms): from 3 s (144 k-points, spin-polarised) to 4 s (576 k-points) on 4 vCPUs (AMD EPYC), summing to 10 s.", "PBE relaxation (5 atoms, 243 k-points, 5 steps): 5 s on 4 vCPUs (AMD EPYC).", "PBE single point with band energies, 2 runs (5 atoms, 288 k-points): 4 s (bands at 27 k-points) and 5 s (bands at 174 k-points) on 4 vCPUs (AMD EPYC).", "Together these used 96 vCPU-seconds."]}}